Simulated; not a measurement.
{"formula": "Bi2Te3", "space_group": "R-3m", "property": "sound speeds, the Debye temperature, and rough estimates of the thermal conductivity", "method": {"name": "Christoffel's equation for sound, starting from the crystal as relaxed in LAK", "program": "VASP 6.6.1", "run_in": "LAK", "by_quantity": ["Debye temperature, longitudinal speed of sound, transverse speed of sound: LAK, from the elastic constants"], "in_general": "The elastic constants, from strained cells in the ground state's own method, give the speeds and the Debye temperature. Cahill's model gives the conductivity of a glass, and Slack's formula a rough one for the crystal, with no scattering calculated and the anharmonicity guessed from Poisson's ratio. In our test on 51 measured crystals, with r²SCAN's elastic constants, Slack's was typically off by a factor of 2.6, either way. The ground state's own program gives the stresses. Our own scripts fit the elastic constants to them, and apply the published formulas.", "caveats": ["LAK has no long-range dispersion forces, so any speed that rests on contacts between neutral layers, chains or molecules is unsure."]}, "notes": ["LAK has no long-range dispersion forces, so any speed that rests on contacts between neutral layers, chains or molecules is unsure."], "values": {"longitudinal_sound_speed_of_a_polycrystal_in_km/s": 2.38, "shear_sound_speed_of_a_polycrystal_in_km/s": 1.36, "Debye_mean_of_the_sound_speeds_in_km/s": 1.45, "highest_sound_speed_in_any_direction_in_km/s": 2.93, "lowest_sound_speed_in_any_direction_in_km/s": 1.08, "acoustic_impedance_of_a_polycrystal_in_MRayl": 16.1, "Debye_temperature_from_the_elastic_constants_in_K": 127, "least_lattice_thermal_conductivity_at_300_K_by_Cahill's_model_in_W/(m_K)": 0.24, "lattice_thermal_conductivity_at_300_K_by_Slack's_formula_in_W/(m_K)": 1.8}, "structure": {"cell": {"a": 4.536, "c": 33.02}, "sites": [["Bi", "6c", 0, 0, 0.3973], ["Te", "3a", 0, 0, 0], ["Te", "6c", 0, 0, 0.2177]], "relaxed_in": "LAK", "starting_structure": "a measured one from the Crystallography Open Database"}, "notes_on_the_results": {"notes": ["Sound, from the elastic constants by VASP's LAK: in a polycrystal 2.38 km/s lengthwise and 1.36 in shear, from a bulk modulus of 21.4 GPa, a shear modulus of 12.6 GPa and a density of 6.78 g/cm³. Its acoustic impedance is 16.1 MRayl.", "The three waves' speeds in km/s are 2.89, 1.82 and 1.08 along a; 1.78, 1.20 and 1.20 along c. Over all directions they range from 1.08 to 2.93.", "Debye temperature: 127 K, from a mean speed of 1.45 km/s, which is over the single crystal's directions and weights the slowest waves most.", "Cahill's model gives 0.24 W/(m K) at 300 K for the conductivity that its lattice would have as a glass, which is roughly the least that it could have.", "Slack's formula gives 1.8 W/(m K) at 300 K, for 5 atoms in the primitive cell and a Grüneisen parameter of 1.52, which is only guessed from Poisson's ratio, 0.25. No scattering of phonons was calculated."]}, "run_times": {"this_calculation": ["The learned potential PET-OMat, finite-difference Hessian to precondition DFT's relaxation, 5 runs (5 atoms): 8 to 9 s each on 4 vCPUs (AMD EPYC), summing to 44 s.", "VASP, LAK relaxation in a fixed cell for the elastic constants, 5 runs (5 atoms, 338 k-points): from 2.3 min (3 steps) to 7.7 min (5 steps) on 16 vCPUs (AMD EPYC), summing to 23 min.", "VASP, LAK single point for the elastic constants (5 atoms, 338 k-points): 2.4 min on 4 vCPUs (AMD EPYC).", "Together these used 6.3 vCPU-hours."]}}